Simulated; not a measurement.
{"formula": "C12H10MgO5S", "space_group": "C2/c", "property": "surface energy and band edges", "of": {"face": "(0 2 1)", "termination": "2 H, with half a plane of H2O2 at 0.35 Å and C2HO at 0.92 Å beneath it as cut"}, "method": {"name": "r²SCAN+rVV10 on a slab, with HSE06 for the band edges that are marked so", "program": "dft", "known_error": "In our tests on ten faces, ionisation energies were on average 0.4 eV off in HSE06 and 0.8 in r²SCAN, and up to 1.1 and 1.7 too low (MgO), and seven faces' affinities 0.3 and 0.4 eV off on average, and up to 0.9 and 1.2; the surface energy is untested."}, "notes": ["The band edges are the crystal's own, and leave out the face's states in the gap.", "Layers, chains or molecules can stay where the learned potential left them, with forces under the limit, so the outer atoms' moves are unsure.", "The cut isn't flat, but goes round some atoms.", "The slab is bare and stoichiometric. A learned potential (PET-OMat) chose its cut and starting positions, from which r²SCAN+rVV10 relaxed it, with its middle held. A reconstruction may have been missed.", "The remaining notes are on the crystal's structure and ground state.", "The gap in r²SCAN+rVV10 is typically 20 to 30% too narrow, by our tests."], "structure": {"cell": {"a": 12.557, "b": 18.567, "c": 5.943, "beta": 113.77}, "sites": [["Mg", "4e", 0, 0.0246, 0.25], ["H", "8f", 0.0173, 0.1642, 0.1398], ["H", "8f", 0.0685, 0.3651, 0.4327], ["H", "8f", 0.1364, 0.1075, 0.7157], ["H", "8f", 0.1946, 0.3123, 0.1996], ["H", "8f", 0.2361, 0.4464, 0.5176], ["C", "8f", 0.1206, 0.335, 0.8118], ["C", "8f", 0.1325, 0.3721, 0.6192], ["C", "8f", 0.1893, 0.0739, 0.0919], ["C", "8f", 0.2024, 0.1124, 0.9011], ["C", "8f", 0.2033, 0.3427, 0.0522], ["C", "8f", 0.2264, 0.4174, 0.6665], ["O", "4e", 0, 0.1319, 0.25], ["O", "8f", 0.0213, 0.2396, 0.9747], ["O", "8f", 0.0985, 0.0308, 0.0469], ["S", "4e", 0, 0.721, 0.25]], "relaxed_in": "r²SCAN+rVV10", "starting_structure": "a measured one from the Crystallography Open Database", "slab": {"atoms": 290, "thickness_A": 23.5, "surface_cell": {"a": 11.44, "b": 12.56, "gamma": 109.8}}}, "values": {"surface_energy_J_per_m2": 0.25, "ionisation_energy_eV": 5.88, "electron_affinity_eV": 2.43, "ionisation_energy_hse06_eV": 6.3, "electron_affinity_hse06_eV": 2.12, "gap_at_face_eV": 3.05, "filled_surface_states_above_valence_top_eV": 0.4, "tensile_surface_stress_averaged_over_directions_N_per_m": 0.1, "outer_atoms_move_out_from_slab_middle_A": {"H": {"least": -0.17, "greatest": 0.12}}}, "ground_state": {"method": "r²SCAN+rVV10", "program": "dft", "energy_above_hull_meV_per_atom": 212, "magnetic_order": "none"}, "notes_on_the_results": {"notes": ["The cut breaks 1.5 Mg–O (1.99 Å) bonds per nm², besides 1.5 H···O (1.72 Å) hydrogen bonds, for the two new faces together."]}, "run_times": {"this_property": ["The learned potential PET-OMat, first guess at the structure, which DFT may not use (58 atoms): 27 s on 4 vCPUs (AMD EPYC).", "The learned potential PET-OMat, screening and relaxations of candidate slabs, 5 runs: from 9 s (at most 128 atoms) to 14 min (at most 200 atoms, 6 faces) on 16 vCPUs (AMD EPYC), summing to 36 min.", "r²SCAN+rVV10 single point, 14 runs: from 11 s (58 atoms, 20 k-points) to 66 s (290 atoms, 4 k-points, cell with vacuum) on 16 vCPUs (AMD EPYC), summing to 7.7 min.", "r²SCAN+rVV10 relaxation in a fixed cell, 6 runs (cell with vacuum): from 38 s (116 atoms, 6 k-points, 7 steps) to 4.6 min (290 atoms, 4 k-points, 12 steps) on 16 vCPUs (AMD EPYC), summing to 13 min.", "r²SCAN+rVV10 single point with band energies, 5 runs: from 11 s (58 atoms, 10 k-points, bands at 1 k-point) to 3.4 min (290 atoms, 4 k-points, bands at 14 k-points, cell with vacuum) on 16 vCPUs (AMD EPYC), summing to 7.8 min.", "HSE06 single point with band energies (58 atoms, 10 k-points, bands at 6 k-points): 28 s on 16 vCPUs (AMD EPYC).", "HSE06 single point, 3 runs (cell with vacuum): from 99 s (116 atoms, 4 k-points) to 2.1 min (116 atoms, 6 k-points) on 16 vCPUs (AMD EPYC), summing to 5.7 min.", "Together these used 19 vCPU-hours.", "These runs were for 3 cuts of its faces together."]}}